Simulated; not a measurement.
{"formula": "Co6Ge2Si", "space_group": "Amm2", "property": "Bader charges", "method": {"name": "r²SCAN, with Bader's analysis of the density", "program": "our DFT code", "known_error": "In our tests on over 100 crystals, our DFT code's and VASP's mean charges of an element differed by 0.01 e in the median, and by about 0.3 e at most, in perchlorates, where our DFT code's match a calculation with all the electrons."}, "notes": ["Sites are numbered by element in the order of the structure's list, and are given only where an element's atoms differ by 0.05 e or more.", "A Bader charge is not an oxidation state: in a salt it's usually smaller, and in an alloy it also counts how the atoms share the space.", "Our own script averages the atoms' charges, and gives any maximum of the density on a bond between two like atoms of a non-metal or metalloid to those atoms.", "Electrons between the atoms, as in an electride, count as an atom's unless the density has a maximum there.", "The remaining notes are on the crystal's structure and ground state.", "r²SCAN puts the magnetic metals Cr, Fe and Co too low in energy beside many of their compounds, so one that has been made can seem unstable, most of all where that element is among its competing phases.", "r²SCAN can give a metal moments that are too large, or that the real one lacks, and can choose the wrong order."], "caution": "The crystal's structure or ground state is in some doubt; see the notes after the results.", "structure": {"cell": {"a": 2.722, "b": 11.279, "c": 6.668}, "sites": [["Co", "2a", 0, 0, 0], ["Co", "2b", 0.5, 0, 0.3145], ["Co", "4d", 0, 0.1255, 0.5405], ["Co", "4e", 0.5, 0.1831, 0.8803], ["Ge", "4d", 0, 0.1796, 0.1881], ["Si", "2b", 0.5, 0, 0.7184]], "relaxed_in": "r²SCAN", "starting_structure": "a calculated one from the Open Quantum Materials Database"}, "values": {"mean_charges_e": {"Co": -0.03, "Ge": -0.08, "Si": 0.36}, "charges_of_unlike_sites_e": {"Co1": -0.14, "Co2": 0.18, "Co3": -0.11, "Co4": -0.01}, "mean_basin_volumes_Å3": {"Co": 10.9, "Ge": 13.2, "Si": 10.3}}, "ground_state": {"method": "r²SCAN", "program": "our DFT code", "energy_above_hull_meV_per_atom": 99, "magnetic_order": "antiferromagnetic", "kind_of_order_is_decided_in_this_method": false}, "notes_on_the_results": {"notes": ["The remaining notes are on the crystal's structure and ground state.", "The crystal's relaxation began in space group P-62m with 9 atoms in the primitive cell, and didn't keep that symmetry.", "The magnetic order is undecided, since the lowest states are too close to rank with confidence."]}, "run_times": {"this_property": ["Our DFT code, r²SCAN single point with Bader charges (18 atoms, 576 k-points, spin-polarised): 1.9 min on 16 vCPUs (AMD EPYC)."]}}